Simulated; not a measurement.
{"reaction": "[Zr(H₃SiO₄)(OH)(H₂O)₆]²⁺ + H₄SiO₄ ⇌ [Zr(H₃SiO₄)₂(H₂O)₆]²⁺ + H₂O", "what": "Exchange of hydroxide, oxide or water for H₄SiO₄, to give Zr(IV) with 2 × silicate, at a net charge of +2", "ligand": {"name": "silicate", "as_a_neutral_molecule": "H₄SiO₄", "SMILES_without_its_movable_protons,_and_with_its_donors_numbered": "[O-:1][Si]([O-:2])([O-:3])[O-:4]"}, "about": "An equilibrium in water at 25 °C and infinite dilution, of the sort that decides what wet etches, cleans and polishes dissolve and keep in solution. A complex here has one central atom, and is given in its lowest form found, with whatever number of bound waters that has. Ions and ligands are crossed to fill series, so many of these species would really precipitate, polymerise or react further, or form too slowly to be seen, and none of that is considered.", "series": ["Exchange of hydroxide, oxide or water for H₄SiO₄, to give M(IV) with 2 × silicate, at a net charge of +2", "Exchange of hydroxide, oxide or water for L, with a charge of 0, to give Zr(IV) with 2 × L, at a net charge of +2", "Exchange of hydroxide, oxide or water for H₄SiO₄, to give Zr(IV) with n × silicate, at a net charge of +2", "Exchange of hydroxide, oxide or water for H₄SiO₄, to give Zr(IV) with 2 × silicate, at a net charge of q"], "method": {"solvent": "There are two models of the water, both inside a continuum. The fuller one gives each solute 12 explicit outer waters, beyond any that are bound to its centre. The other has no outer waters. The continuum has no hydrogen bonds, and hydrates small or highly charged ions too weakly, so without outer waters a reaction that neutralises charge is often too favourable by many powers of ten.", "structures": "The learned potential OrbMol-v2, with a cheap continuum and corrections from DFT, searched the number of bound waters, the donors, the protons' places, the shape and the conformation. The lowest forms were then relaxed in B3LYP-D4 by PySCF, in C-PCM water with SMD's radii, with def2-SVP on H to F, def2-TZVP on heavier atoms (less the main groups' f functions), and diffuse functions on N, chalcogens and halogens. They were ranked by their free energy in ωB97M-V, the main method, less 8 kJ/mol for each bound water, which is our estimate of its gain from outer waters. The lowest was given outer waters, as were any close second and any likely form with one or two more bound waters, which may last only among outer ones. The lowest of those was then taken, by that method and the potential's vibrations, or by DFT's own where those were in doubt. It's used in every method. The model with no outer waters uses the form from which that cluster was begun, which needn't be its own lowest. Except under its clusters, a species is described below as it is with no outer waters.", "outer_waters": "The learned potential searched about 250 arrangements of the outer waters on that form, and B3LYP-D4 relaxed the whole of the likeliest cluster in which the solute keeps its protons and ligands. Its vibrations are from one-sided differences of DFT's forces, less the potential's estimate of their anharmonic error. A solute X has the chemical potential of X(H₂O)₁₂, less that of (H₂O)₁₂ at a twelfth of the liquid's concentration. One minimum so stands for the liquid's many arrangements. Bound waters may come off as it relaxes, which leaves more than 12 outer ones, and those further ones are subtracted at water's own chemical potential. The solute's conformation isn't searched again among the waters, so it may keep an inner hydrogen bond that they would really open. A free ligand, or an ion with only water's ligands, usually has the mean of two or three independent searches. Any CCSD(T) value with outer waters is ωB97M-V's, plus what CCSD(T) changes in the reaction without them, in which each proton is for this counted as H₃O⁺ less H₂O. There is none if a species has another form among the waters.", "free_energies": "All methods share the terms for nuclear motion: a rigid rotor with B3LYP-D4's unscaled harmonic vibrations, from differences of its forces, with Grimme's free-rotor entropy for modes under about 100 cm⁻¹. Small imaginary wavenumbers, which waters' nearly free turns often give, count as real. The terms include the spin's multiplicity and the symmetry number, which for a complex and its clusters is that of its donors on the nearest ideal polyhedron, halved if it's chiral and its ligand isn't. A linear complex has the whole molecule's, if that is larger. Other forms, conformers and orbital degeneracy aren't counted. Solutes are at 1 mol/L, and water is the pure liquid.", "stand_ins": "So it searched again, with a closed-shell element standing in for the centre, for the outer waters of [Zr(H₃SiO₄)(OH)(H₂O)₆]²⁺, and for the outer waters of [Zr(H₃SiO₄)₂(H₂O)₆]²⁺. DFT relaxed both results with the real element, and the second was taken if it was clearly lower or a new form.", "energies": "Final energies are single points by PySCF, in the def2-TZVPD basis with density fitting, in SMD's continuum of water at 25 °C, with SMD18's radii for Br and I and at least 2 Å for each metal. Elements past Kr have def2's scalar-relativistic core potentials, and there is no other relativity, no spin–orbit coupling and no counterpoise correction. The second continuum is C-PCM, with 1.2 times the van der Waals radii (1.32 Å for H, and at least 2.4 Å for metals) and no surface tensions. The values in a vacuum are on the same structures. There most ions with two or more negative charges don't bind their last electrons, which only the basis holds in. ", "water": "With outer waters, a water molecule's chemical potential is the step from (H₂O)₁₂ to (H₂O)₁₃, by the means of about 16 searches of each. Without them, it's that of one molecule in the continuum, at 55.34 mol/L.", "properties": "Charges, spins and Wiberg's bond orders are of ωB97M-V's orbitals in SMD, in intrinsic atomic orbitals that are built on the free atoms' Hartree–Fock orbitals. The frontier levels are that calculation's too, where the lowest empty one is often a diffuse state, and the dipole is about the centre of mass.", "tests": "Of 464 species that were searched again with twice the starts, 13 came out over 14 kJ/mol lower with outer waters, which is 2.5 powers of ten in a constant, and 13 as much higher. The largest fall was 25 kJ/mol. Of 925 searches of outer waters on ions that had several, 1 ended over 25 kJ/mol above their middle one, or the lower of two. Such a stray is left out, but wouldn't be noticed in a complex with a ligand, which nearly always has only one. In 189 reactions with no outer waters, ωB97M-V/def2-QZVPPD was 2.9 kJ/mol from the main method on average (4.2% of their free energies' mean size). In 189 reactions with no outer waters, ωB97M-V by Psi4 was 0.9 kJ/mol from the main method on average (1.3% of their free energies' mean size).", "runs": "The runs below include those on rival forms, whose warnings needn't apply to the forms that are used."}, "results": [{"model": "with 12 outer waters", "equation": "[Zr(H₃SiO₄)(OH)(H₂O)₆]²⁺ + H₄SiO₄ ⇌ [Zr(H₃SiO₄)₂(H₂O)₆]²⁺ + H₂O", "known_error": "We found too few measured constants of this sort to check it. As a rough guide, this is the check of our binding constants. Against 553 binding constants that were measured, or follow from measured constants, ωB97M-V's values with 12 outer waters were 2.5 powers of ten off on average (50% of their mean size), with a mean error of +1.8.", "scatter": "Independent searches of one solute's outer waters scatter by about 6 kJ/mol, which here is a standard deviation of about 1.5 in the value.", "log₁₀ K of exchange": {"ωB97M-V": 2.8, "PBE0-D3(BJ)": 1.9, "r²SCAN-D4": 1.2}, "agreement": "The 3 methods agree in sign, and span 1.6, or 57% of ωB97M-V's value. They share the structures and the model of the water, whose errors aren't in that spread."}, {"model": "with no outer waters", "equation": "[Zr(H₃SiO₄)(OH)(H₂O)₆]²⁺ + H₄SiO₄ ⇌ [Zr(H₃SiO₄)₂(H₂O)₆]²⁺ + H₂O", "known_error": "We found too few measured constants of this sort to check it. As a rough guide, this is the check of our binding constants. Against 553 binding constants that were measured, or follow from measured constants, ωB97M-V's values with no outer waters were 9.3 powers of ten off on average (185% of their mean size), with a mean error of +9.3.", "log₁₀ K of exchange": {"ωB97M-V": 3.2, "PBE0-D3(BJ)": 3.6, "r²SCAN-D4": 3.0, "LC-ωPBE-D3(BJ)": 3.8}, "agreement": "The 4 methods agree in sign, and span 0.8, or 25% of ωB97M-V's value. They share the structures and the model of the water, whose errors aren't in that spread.", "in_another_continuum": {"ωB97M-V in C-PCM": 3.9}}], "free_energy's_parts_kJ_per_mol": {"ωB97M-V energy in a vacuum": -81.3, "ωB97M-V SMD solvation": 32.2, "B3LYP-D4 nuclear motion, with spin and symmetry": 30.9, "total with no outer waters": -18.2, "ωB97M-V change to the model with outer waters": 2.4, "total with 12 outer waters": -15.8}, "species": [{"species": "[Zr(H₃SiO₄)(OH)(H₂O)₆]²⁺", "spin": "singlet", "coordination_number": 8, "shape": "dodecahedral", "bonds_to_the_centre": [{"donor": "O of H₃SiO₄", "B3LYP-D4_lengths_Å": [2.005], "ωB97M-V_bond_orders": [0.79]}, {"donor": "OH", "B3LYP-D4_lengths_Å": [1.994], "ωB97M-V_bond_orders": [0.9]}, {"donor": "H₂O", "B3LYP-D4_lengths_Å": [2.298, 2.313, 2.324, 2.34, 2.361, 2.371], "ωB97M-V_bond_orders": [0.34, 0.33, 0.33, 0.32, 0.29, 0.29]}], "ωB97M-V_charges_e": {"Zr": 1.77, "H₃SiO₄": -0.43, "H₂O, on average": 0.18, "OH": -0.43}, "the_ligands'_movable_protons_are_on": {"O": 3}, "most_positive_proton": {"on": "O", "ωB97M-V_charge_e": 0.442, "B3LYP-D4_bond_length_Å": 0.971}, "ωB97M-V_levels_eV": {"highest filled": -11.175, "lowest empty": 0.296}, "ωB97M-V_dipole_D": 23.31, "ωB97M-V_SMD_solvation_energy_kJ_per_mol": -1002.2, "B3LYP-D4_zero_point_energy_kJ_per_mol": 554.6, "symmetry_number": 0.5, "searched": {"relaxations by the learned potential": 440, "constitutions ranked by DFT": 38, "forms that DFT began to relax": 9}, "other_forms": [{"form": "[Zr(H₃SiO₄)(OH)(H₂O)₅]²⁺", "spin": "singlet", "shape": "pentagonal bipyramidal", "donors": {"O of H₃SiO₄": 1, "H₂O": 5, "OH": 1}, "the_ligands'_movable_protons_are_on": {"O": 3}, "free_energy_above_it_with_no_outer_waters_kJ_per_mol": {"ωB97M-V": -3.5, "PBE0-D3(BJ)": -10.0, "r²SCAN-D4": -4.2, "LC-ωPBE-D3(BJ)": -8.2}}, {"form": "[Zr(H₃SiO₄)(OH)(H₂O)₄]²⁺", "spin": "singlet", "shape": "octahedral", "donors": {"O of H₃SiO₄": 1, "H₂O": 4, "OH": 1}, "the_ligands'_movable_protons_are_on": {"O": 3}, "free_energy_above_it_with_no_outer_waters_kJ_per_mol": {"ωB97M-V": -6.9, "PBE0-D3(BJ)": -17.6, "r²SCAN-D4": -4.0, "LC-ωPBE-D3(BJ)": -18.2}}], "forms_compared_with_outer_waters": {"about": "Each is from its own search, and as DFT left it. Their free energies are by ωB97M-V and the learned potential's vibrations, and are unsure by about 10 kJ/mol. ", "forms": [{"form": "[Zr(H₃SiO₄)(OH)(H₂O)₆]²⁺", "spin": "singlet", "shape": "dodecahedral", "donors": {"O of H₃SiO₄": 1, "H₂O": 6, "OH": 1}, "the_ligands'_movable_protons_are_on": {"O": 3}, "free_energy_kJ_per_mol": 0}, {"form": "[Zr(H₃SiO₄)(OH)(H₂O)₅]²⁺", "spin": "singlet", "shape": "pentagonal bipyramidal", "donors": {"O of H₃SiO₄": 1, "H₂O": 5, "OH": 1}, "the_ligands'_movable_protons_are_on": {"O": 3}, "free_energy_kJ_per_mol": 17}]}, "its_clusters_with_outer_waters": [{"hydrogen_bonds_given_to_the_outer_waters": 13, "hydrogen_bonds_taken_from_them": 2, "ωB97M-V_charge_on_them_e": 0.75, "B3LYP-D4_bonds_to_the_centre_Å": {"O of H₃SiO₄": [2.001], "OH": [2.099], "H₂O": [2.252, 2.263, 2.274, 2.322, 2.337, 2.391]}, "ωB97M-V_chemical_potential_less_that_with_no_outer_waters_kJ_per_mol": -59.6}]}, {"species": "H₄SiO₄", "spin": "singlet", "the_ligands'_movable_protons_are_on": {"O": 4}, "most_positive_proton": {"on": "O", "ωB97M-V_charge_e": 0.428, "B3LYP-D4_bond_length_Å": 0.969}, "ωB97M-V_most_negative_donor's_charge_e": -0.92, "ωB97M-V_levels_eV": {"highest filled": -11.719, "lowest empty": 0.585}, "ωB97M-V_dipole_D": 0.04, "ωB97M-V_SMD_solvation_energy_kJ_per_mol": -61.8, "B3LYP-D4_zero_point_energy_kJ_per_mol": 146.7, "symmetry_number": 2, "searched": {"relaxations by the learned potential": 176, "constitutions ranked by DFT": 1, "forms that DFT began to relax": 5}, "its_clusters_with_outer_waters": [{"hydrogen_bonds_given_to_the_outer_waters": 4, "hydrogen_bonds_taken_from_them": 5, "ωB97M-V_charge_on_them_e": 0.13, "ωB97M-V_chemical_potential_less_that_with_no_outer_waters_kJ_per_mol": 3.9}, {"hydrogen_bonds_given_to_the_outer_waters": 4, "hydrogen_bonds_taken_from_them": 5, "ωB97M-V_charge_on_them_e": 0.13, "ωB97M-V_chemical_potential_less_that_with_no_outer_waters_kJ_per_mol": 3.7}, {"hydrogen_bonds_given_to_the_outer_waters": 4, "hydrogen_bonds_taken_from_them": 5, "ωB97M-V_charge_on_them_e": 0.12, "ωB97M-V_chemical_potential_less_that_with_no_outer_waters_kJ_per_mol": 6.5}]}, {"species": "[Zr(H₃SiO₄)₂(H₂O)₆]²⁺", "spin": "singlet", "coordination_number": 8, "shape": "dodecahedral", "bonds_to_the_centre": [{"donor": "O of H₃SiO₄", "B3LYP-D4_lengths_Å": [1.998, 2.006], "ωB97M-V_bond_orders": [0.8, 0.8]}, {"donor": "H₂O", "B3LYP-D4_lengths_Å": [2.287, 2.297, 2.331, 2.332, 2.343, 2.376], "ωB97M-V_bond_orders": [0.35, 0.34, 0.32, 0.33, 0.31, 0.29]}], "ωB97M-V_charges_e": {"Zr": 1.78, "H₃SiO₄, on average": -0.43, "H₂O, on average": 0.18}, "the_ligands'_movable_protons_are_on": {"O": 6}, "most_positive_proton": {"on": "O", "ωB97M-V_charge_e": 0.443, "B3LYP-D4_bond_length_Å": 0.97}, "ωB97M-V_levels_eV": {"highest filled": -11.26, "lowest empty": 0.272}, "ωB97M-V_dipole_D": 26.45, "ωB97M-V_SMD_solvation_energy_kJ_per_mol": -1001.1, "B3LYP-D4_zero_point_energy_kJ_per_mol": 648.5, "symmetry_number": 1.0, "searched": {"relaxations by the learned potential": 308, "constitutions ranked by DFT": 29, "forms that DFT began to relax": 9}, "other_forms": [{"form": "[Zr(H₃SiO₄)₂(H₂O)₅]²⁺", "spin": "singlet", "shape": "capped octahedral", "donors": {"O of H₃SiO₄": 2, "H₂O": 5}, "the_ligands'_movable_protons_are_on": {"O": 6}, "free_energy_above_it_with_no_outer_waters_kJ_per_mol": {"ωB97M-V": -12.7, "PBE0-D3(BJ)": -19.9, "r²SCAN-D4": -13.1, "LC-ωPBE-D3(BJ)": -18.7}}, {"form": "[Zr(H₃SiO₄)₂(H₂O)₄]²⁺", "spin": "singlet", "shape": "octahedral", "donors": {"O of H₃SiO₄": 2, "H₂O": 4}, "the_ligands'_movable_protons_are_on": {"O": 6}, "free_energy_above_it_with_no_outer_waters_kJ_per_mol": {"ωB97M-V": 1.1, "PBE0-D3(BJ)": -11.3, "r²SCAN-D4": 1.0, "LC-ωPBE-D3(BJ)": -9.5}}], "B3LYP-D4_harmonic_wavenumbers_cm⁻¹": "11 31 35 49 72 88 103 114 121 138 155 157 172 179 185 194 198 202 208 215 221 224 229 235 243 247 260 262 265 273 277 290 299 304 312 317 322 326 336 346 364 373 377 381 390 404 413 418 445 447 467 480 491 583 611 620 628 653 739 775 783 786 796 806 836 850 866 876 878 915 919 932 953 976 1028 1547 1550 1579 1607 1611 1630 3376 3382 3739 3741 3741 3744 3762 3798 3801 3806 3807 3811 3814 3816 3820 3821 3824 3832", "B3LYP-D4_atoms_Å": "Zr 0.000 0.000 0.000; O -1.144 1.592 0.424; Si -2.578 2.271 0.156; O -3.831 1.368 0.701; O -2.811 3.695 0.923; O -2.614 2.451 -1.491; O -0.351 -1.156 1.592; Si -1.133 -2.232 2.488; O -0.155 -3.439 3.009; O -1.855 -1.621 3.821; O -2.345 -2.767 1.502; O -0.686 0.668 -2.138; O 1.604 1.237 -1.061; O -2.115 -0.895 -0.404; O 2.119 -0.965 0.474; O 0.315 -1.838 -1.341; O 1.129 1.203 1.647; H -3.759 0.422 0.491; H -2.252 4.451 0.690; H -3.423 2.744 -1.937; H 0.477 -3.828 2.386; H -1.322 -1.440 4.610; H -3.061 -3.326 1.836; H -1.430 1.320 -2.136; H -0.889 0.010 -2.821; H 2.530 1.318 -0.781; H 1.575 1.295 -2.030; H -2.367 -1.673 0.151; H -2.414 -1.069 -1.310; H 2.060 -1.836 0.899; H 2.773 -1.053 -0.239; H 1.178 -2.005 -1.754; H -0.361 -2.117 -1.981; H 1.033 2.168 1.586; H 2.078 1.018 1.732", "forms_compared_with_outer_waters": {"about": "Each is from its own search, and as DFT left it. Their free energies are by ωB97M-V and the learned potential's vibrations, and are unsure by about 10 kJ/mol. ", "forms": [{"form": "[Zr(H₃SiO₄)₂(H₂O)₆]²⁺", "spin": "singlet", "shape": "square antiprismatic", "donors": {"O of H₃SiO₄": 2, "H₂O": 6}, "the_ligands'_movable_protons_are_on": {"O": 6}, "free_energy_kJ_per_mol": 0}, {"form": "[Zr(H₃SiO₄)₂(H₂O)₅]²⁺", "spin": "singlet", "shape": "pentagonal bipyramidal", "donors": {"O of H₃SiO₄": 2, "H₂O": 5}, "the_ligands'_movable_protons_are_on": {"O": 6}, "free_energy_kJ_per_mol": 38}]}, "its_clusters_with_outer_waters": [{"hydrogen_bonds_given_to_the_outer_waters": 15, "hydrogen_bonds_taken_from_them": 3, "ωB97M-V_charge_on_them_e": 0.92, "B3LYP-D4_bonds_to_the_centre_Å": {"O of H₃SiO₄": [2.023, 2.049], "H₂O": [2.264, 2.267, 2.272, 2.347, 2.36, 2.375]}, "ωB97M-V_chemical_potential_less_that_with_no_outer_waters_kJ_per_mol": -61.5}], "the_first_cluster's_B3LYP-D4_atoms_Å": "Zr 0.000 0.000 0.000; O -1.258 1.382 0.776; Si -2.761 1.951 0.766; O -3.861 0.906 1.380; O -2.843 3.312 1.690; O -3.157 2.303 -0.793; O -0.500 -1.247 1.546; Si -1.119 -1.152 3.036; O -0.589 -2.441 3.900; O -0.644 0.226 3.783; O -2.768 -1.146 2.986; O -0.791 1.245 -1.825; O 1.670 1.309 -0.798; O -1.917 -1.009 -0.657; O 1.915 -1.318 0.408; O 0.505 -1.266 -1.818; O 1.175 0.977 1.818; H -3.531 0.215 1.996; H -2.175 4.021 1.470; H -3.948 1.896 -1.224; H 0.240 -2.841 3.553; H -1.265 0.996 3.922; H -3.123 -1.836 2.376; H -1.668 1.650 -1.638; H -0.859 0.800 -2.701; H 2.577 1.119 -0.452; H 1.757 1.354 -1.796; H -2.410 -1.632 -0.076; H -2.429 -0.925 -1.499; H 1.860 -1.914 1.187; H 2.773 -0.843 0.457; H 1.456 -1.323 -2.085; H -0.006 -1.110 -2.648; H 0.620 0.850 2.621; H 1.246 1.950 1.694; O 3.060 -1.279 -2.780; H 3.298 -1.985 -3.401; H 3.785 -1.250 -2.134; O -0.564 -3.877 0.714; H -0.507 -2.905 0.877; H -0.348 -3.988 -0.224; O -3.208 -2.891 0.912; H -4.010 -3.336 0.599; H -2.480 -3.546 0.843; O 2.108 1.264 -3.420; H 1.281 1.159 -3.916; H 2.497 0.362 -3.384; O -1.007 -0.448 -3.926; H -0.854 -0.397 -4.880; H -1.963 -0.645 -3.784; O -2.251 2.314 4.223; H -1.793 2.966 4.775; H -2.466 2.787 3.385; O -3.464 -0.882 -2.886; H -4.137 -0.184 -2.703; H -3.962 -1.702 -3.030; O 1.319 3.580 0.859; H 1.444 3.051 0.044; H 2.139 4.085 0.967; O -0.961 5.111 1.062; H -0.131 4.590 0.930; H -1.133 5.535 0.207; O -5.201 1.119 -2.129; H -5.616 1.680 -2.804; H -5.935 0.797 -1.580; O 1.614 -3.314 2.409; H 1.038 -3.834 1.808; H 2.344 -3.901 2.654; O 4.030 0.450 0.231; H 4.796 0.321 -0.350; H 4.377 0.880 1.029"}], "run_times": ["a search by a learned potential (OrbMol-v2, with a cheap continuum), with single points and forces by B3LYP-D4 in C-PCM water in PySCF, 3 runs (29 to 38 atoms): 624 to 1,267 s each on 16 vCPUs (AMD EPYC).", "relaxation of the likeliest forms by B3LYP-D4 in C-PCM water, in PySCF, 2 runs (29 to 35 atoms): 764 to 2,129 s each on 16 vCPUs (AMD EPYC, Intel Xeon).", "a search by a learned potential (OrbMol-v2, with a cheap continuum), with single points by B3LYP-D4 in C-PCM water in PySCF, 2 runs (3 to 9 atoms): 18 to 60 s each on 8 vCPUs (AMD EPYC).", "relaxation of the likeliest forms by B3LYP-D4 in C-PCM water, in PySCF, 2 runs (3 to 9 atoms): 17 to 154 s each on 4 vCPUs (AMD EPYC).", "vibrations by B3LYP-D4 in C-PCM water, in PySCF, 2 runs (3 to 9 atoms): 5 to 172 s each on 4 vCPUs (AMD EPYC).", "def2-TZVPD single points in PySCF, in four functionals in SMD water, and in ωB97M-V also in C-PCM and a vacuum, 7 runs (3 to 26 atoms): 11 to 1,081 s each on 4 vCPUs (AMD EPYC, Intel Xeon).", "def2-TZVPD single points in PySCF, in four functionals in SMD water, and in ωB97M-V also in C-PCM and a vacuum, 6 runs (29 to 35 atoms): 830 to 1,967 s each on 8 vCPUs (AMD EPYC, Intel Xeon).", "vibrations by B3LYP-D4 in C-PCM water, in PySCF, 3 runs (23 to 29 atoms): 731 to 1,323 s each on 16 vCPUs (AMD EPYC).", "a search of outer waters by a learned potential (OrbMol-v2, with a cheap continuum), 7 runs (45 to 71 atoms): 722 to 2,060 s each on 32 vCPUs (AMD EPYC, Intel Xeon).", "relaxation with outer waters by B3LYP-D4 in C-PCM water, in PySCF, 8 runs (62 to 71 atoms): 1,109 to 2,582 s each on 32 vCPUs (AMD EPYC, Intel Xeon).", "a search of outer waters by a learned potential (OrbMol-v2, with a cheap continuum), with a closed-shell stand-in for the centre, 4 runs (62 to 71 atoms): 2,196 to 2,649 s each on 32 vCPUs (AMD EPYC).", "def2-TZVPD single points in PySCF, in three functionals in SMD water, 2 runs (62 to 65 atoms): 1,082 to 1,222 s each on 32 vCPUs (AMD EPYC).", "vibrations with outer waters by B3LYP-D4 in C-PCM water, in PySCF, 13 runs (45 to 71 atoms): 1,294 to 5,336 s each on 32 vCPUs (AMD EPYC, Intel Xeon).", "relaxation with outer waters by B3LYP-D4 in C-PCM water, in PySCF, 3 runs (45 atoms): 342 to 445 s each on 16 vCPUs (AMD EPYC).", "def2-TZVPD single points in PySCF, in three functionals in SMD water, 3 runs (45 atoms): 561 to 586 s each on 16 vCPUs (AMD EPYC, Intel Xeon).", "vibrations by B3LYP-D4 in C-PCM water, in PySCF, 3 runs (29 to 35 atoms): 1,662 to 2,025 s each on 32 vCPUs (Intel Xeon).", "def2-TZVPD single points in PySCF, in three functionals in SMD water, 2 runs (68 to 71 atoms): 1,291 to 1,360 s each on 60 vCPUs (AMD EPYC, Intel Xeon)."]}